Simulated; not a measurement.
{"formula": "KCu2P2S6", "space_group": "C2/m", "property": "band gap", "method": {"name": "HSE06, without phonons or spin–orbit coupling", "program": "dft", "known_error": "We have no test on such magnets, and in our tests on 44 magnetic insulators of 3d metals HSE06 missed the measured gap by 0.7 eV on average."}, "notes": ["Whether the gap is direct is judged in the zone of the magnetic cell, which is twice as large as the crystal's primitive cell and folds its bands.", "The remaining notes are on the crystal's structure and ground state.", "r²SCAN+rVV10 can choose the wrong magnetic order, or give one to a crystal that really has none."], "caution": "The crystal's structure or ground state is in some doubt; see the notes after the results.", "values": {"band_gap_eV": 0.44, "gap_type": "direct", "least_direct_gap_eV": 0.44, "sizes_of_the_largest_moments_within_atomic_spheres_μB": {"Cu": 0.22}}, "structure": {"cell": {"a": 8.102, "b": 9.561, "c": 7.772, "beta": 120.52}, "sites": [["K", "2a", 0, 0, 0], ["Cu", "4h", 0, 0.3114, 0.5], ["P", "4i", 0.1557, 0, 0.6183], ["S", "4i", 0.3028, 0, 0.4645], ["S", "8j", 0.1974, 0.1781, 0.7728]], "relaxed_in": "r²SCAN+rVV10", "starting_structure": "a calculated one from the Alexandria database"}, "ground_state": {"method": "r²SCAN+rVV10", "program": "dft", "energy_above_hull_meV_per_atom": 73, "band_gap_eV": 0.07, "magnetic_order": "antiferromagnetic"}, "notes_on_the_results": {"notes": ["The remaining notes are on the crystal's structure and ground state.", "DFT often gives a metal weak moments that the real one lacks, so this one's may not be real."]}, "run_times": {"this_property": ["HSE06 single point with band energies, 2 runs (22 atoms, 18 k-points, spin-polarised): 95 s (bands at 5 k-points) and 97 s (bands at 7 k-points) on 16 vCPUs (Intel Xeon).", "PBEsol+U single point (22 atoms, 9 k-points, spin-polarised): 15 s on 4 vCPUs (Intel Xeon).", "HSE06 single point (22 atoms, 18 k-points, spin-polarised): 86 s on 16 vCPUs (Intel Xeon).", "Together these used 75 vCPU-minutes."]}}